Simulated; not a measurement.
{"formula": "CeO2", "space_group": "Fm-3m", "property": "point defect", "of": {"defect": "O vacancy"}, "method": {"name": "DD-RSH-CAM supercell at one k-point, with the atoms relaxed from where r²SCAN left them after a search in PBEsol, and corrected for its size, with r²SCAN's changes of energy in a larger supercell of 117 atoms", "program": "VASP 6.6.1, with our DFT code for the band gap and the permittivities, and pydefect 0.10.1 for the correction", "known_error": "Seven anion vacancies' levels were 0.2 eV from measured ones on average; those tests had no larger supercell and no relaxation in the hybrid."}, "notes": ["Charges from +2 to 0 were calculated, in a supercell of 60 atoms whose images lie 10.2 Å apart. There, at one mean-value k-point, away from Γ, VASP relaxed five defect structures with PBEsol, and then, with r²SCAN, the best at each charge that the defect held. A relaxation stops, often at its first step in the second functional, once it is predicted to gain under 4 meV more in the first or 8 meV in the second, and that gain is counted. One that runs out of steps may have up to 50 meV left. The size correction (after Kumagai and Oba) uses a static permittivity of 29.", "The remaining notes are on the crystal's structure and ground state.", "The gap in r²SCAN is typically 20 to 30% too narrow, by our tests."], "caution": "Some of these results are doubtful; see the notes after them.", "values": {"host_band_gap_eV": 4.95, "stable_charges": [2, 1, 0], "further_charges_may_be_stable": true, "transition_levels": [{"charges": "+2/+1", "above_valence_band_eV": 3.35, "below_conduction_band_eV": 1.59}, {"charges": "+1/0", "above_valence_band_eV": null, "below_conduction_band_eV": null}], "capture_of_a_carrier": {"charge_before": 1, "captures": "hole", "zero_phonon_line_eV": 3.35, "relaxation_energy_eV": 1.12, "mean_phonon_energy_meV": 64, "huang_rhys_factor": 17.6, "classical_barrier_to_nonradiative_capture_eV": 1.11, "emission_peak_if_radiative_eV": 2.23, "emission_width_at_300_K_eV": 0.69}}, "structure": {"cell": {"a": 5.438}, "sites": [["Ce", "4a", 0, 0, 0], ["O", "8c", 0.25, 0.25, 0.25]], "relaxed_in": "r²SCAN", "starting_structure": "a measured one from the Crystallography Open Database"}, "ground_state": {"method": "r²SCAN", "program": "our DFT code", "energy_above_hull_meV_per_atom": 0, "magnetic_order": "none"}, "notes_on_the_results": {"notes": ["VASP then relaxed the perfect cell and two of the defect's structures in DD-RSH-CAM, on the same lattice. The perfect cell's atoms hardly moved. The valence-band top is the perfect cell's highest level, moved by r²SCAN's step from its k-point to the true top, and the gap of 4.9 eV is DD-RSH-CAM's by our DFT code. DD-RSH-CAM's share of exact exchange falls from 100% at short range to 14% at long range, which is the inverse of the crystal's electronic permittivity, and is half way between at 0.3 Å. Where a band edge is made of f levels, DD-RSH-CAM's gap can be far too wide. In our tests of CeO₂ and ThO₂, whose f shells are empty, it is 5.0 and 7.3 eV, where HSE06 gives 3.6 and 6.1.", "With r²SCAN, VASP also relaxed the states that are stable or nearly so in a larger supercell, of 117 atoms whose images lie 12.8 Å apart, and corrected them likewise. That changed their energies by −0.03 eV at +2 and −0.05 eV at +1. DD-RSH-CAM wasn't run in that cell, and its energies at those charges are given the same changes.", "As the Fermi level rises through the gap, the defect's charge goes from +2 to +1, then 0. (+2/+1) lies 3.35 eV above the valence-band top and 1.59 eV below the conduction-band bottom. (+1/0) isn't settled: at a charge of 0, a further electron may well be held like the one before it, but this method can't show by how much. It isn't known whether the defect can turn negative.", "Counting from the valence-band top, the study from r²SCAN's energies, in HSE06's gap of 3.5 eV, has (+2/+1) at 2.98 eV; (+1/0) not settled. That puts (+2/+1) 0.53 eV below HSE06's conduction-band bottom. That study's energy at a charge of +1 isn't plain r²SCAN's, whose self-interaction tends to spread a carrier. The trapped electron's energy is taken from its orbital, as calculated in the same structure without that carrier.", "At a charge of +2, its 4 nearest Ce (at first 2.35 Å away) move about 0.2 Å outwards, and its 6 nearest O (at first 2.72 Å away) move about 0.2 Å inwards. At a charge of +1, with one unpaired electron and 97% of the atoms' spin on one Ce, its 4 nearest Ce (at first 2.35 Å away) move about 0.2 Å outwards, and its 6 nearest O (at first 2.72 Å away) move by up to 0.3 Å inwards.", "The defect's own relaxation in DD-RSH-CAM gained 0.05 eV at +2 and 0.16 eV at +1. With self-interaction taken out, the study in r²SCAN traps an electron 0.53 eV from the conduction-band bottom, at a charge of +1. Methods can differ by half an eV or more on such a carrier, even on one structure.", "At a charge of +1 the defect can capture a hole from the valence-band top, which frees 3.35 eV. The atoms then move, by 1.7 amu^½ Å in mass-weighted distance, and give 1.12 eV to phonons, so the emission peaks at 2.23 eV. Of that relaxation, 0.29 eV is the correction for the cell's size, mostly for the ions' polarisation beyond it. The motion and its forces are only those within the cell. By the forces that set off that motion, the phonons' mean energy is 64 meV, and so the Huang–Rhys factor is 18. That makes the band 0.63 eV wide at half its height in the cold, and 0.69 eV at 300 K. The two states' parabolas cross 1.1 eV up, which is the classical barrier to capture without light. Any error in DD-RSH-CAM's gap passes into these energies. Stiff modes rule the phonons' mean energy, so the Huang–Rhys factor is a lower bound. This hybrid's light wasn't checked against measurement.", "Much of the conduction-band bottom lies on Ce, whose 4f levels r²SCAN misplaces, so the defect's levels are less sure than usual."]}, "run_times": {"this_property": ["Our DFT code, r²SCAN DFPT permittivity and Born charges with their ground state (3 atoms, 7×7×7 k-mesh, 8×8×8 k-mesh for the field's response in a reduced basis, 12×12×12 k-mesh for the sum of the electric susceptibility): 22 s on 4 vCPUs (AMD EPYC).", "Our DFT code, RPA@r²SCAN dielectric matrix at one q-point with its ground state (3 atoms, 2×2×2 k-mesh, 361 empty bands, 150 eV screening cutoff): 4 s on 4 vCPUs (Intel Xeon).", "Our DFT code, DD-RSH-CAM single point (3 atoms, 6×6×6 k-mesh): 6 s on 16 vCPUs (AMD EPYC).", "Our DFT code, DD-RSH-CAM's screened stand-in single point with band energies (3 atoms, 6×6×6 k-mesh, bands at 4 k-points): 14 s on 16 vCPUs (AMD EPYC).", "Our DFT code, r²SCAN single point (3 atoms, 6×6×6 k-mesh): 2 s on 4 vCPUs (AMD EPYC).", "Our DFT code, HSE06 single point with band energies (3 atoms, 6×6×6 k-mesh, bands at 4 k-points): 15 s on 16 vCPUs (AMD EPYC).", "Our DFT code, r²SCAN single point with band energies (3 atoms, 432 k-points, bands at 4 k-points): 3 s on 4 vCPUs (AMD EPYC).", "Our DFT code, r²SCAN DFPT Γ-point phonons, permittivity and Born charges with their ground state (3 atoms, 7×7×7 k-mesh, 8×8×8 k-mesh for the field's response in a reduced basis, 12×12×12 k-mesh for the sum of the electric susceptibility): 41 s on 4 vCPUs (AMD EPYC).", "pydefect, finite-size charge corrections, 13 runs: 2 to 3 s each on 4 vCPUs, summing to 30 s.", "Its runs, timed or not, include those on the perfect crystal, and the semilocal search for the defect's structures."]}}